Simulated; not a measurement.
{"formula": "Co3In2Ge2", "space_group": "C2/m", "property": "relaxed structure and formation energy", "method": {"name": "r²SCAN", "program": "dft", "known_error": "On magnetic metals in our tests, it missed measured formation enthalpies by 0.08 eV per atom and volumes by 2% on average. Its competing phases and elements may have used any of our builds. Put on one zero, their energies agreed within 0.13 meV per atom in nine of ten, but about one magnetic run in fifty ended in another state."}, "notes": ["A learned potential took the relaxation's first steps, and DFT finished it. No distortion of lower symmetry was looked for, except any that an order of spins or orbitals brings, so the crystal may be unstable against one.", "The hull is built from a list of measured and predicted phases of these elements, in the same method. Most of those were relaxed by a learned potential and then loosely by DFT, which in a few left the potential's cell as it was.", "In our tests the cohesive energies of 22 transition metals missed by 0.4 eV per atom on average, and a compound carries its elements' errors in proportion.", "The states at the Fermi level are averaged over about 0.1 eV.", "A label such as Co1 counts that element's sites, in the structure's order.", "Our list of phases has no other structure of this formula, so none was compared.", "r²SCAN puts the magnetic metals Cr, Fe and Co too low in energy beside many of their compounds, so one that has been made can seem unstable, most of all where that element is among its competing phases. In our tests, the formation energies of CoSb, Co₂P, Zr₂Co, HfCo₂, FeGe, FeSi and Cr₃Si lay about 0.1 to 0.2 eV per atom above measured ones, but those of Pt's alloys with Cr or Fe (CrPt₃, FePt, FePt₃ and Fe₃Pt) lay about as far below.", "r²SCAN can give a metal moments that are too large, or that the real one lacks, and can choose the wrong order."], "structure": {"cell": {"a": 12.294, "b": 3.919, "c": 4.829, "beta": 106.75}, "sites": [["Co", "2a", 0, 0, 0], ["Co", "4i", 0.2207, 0, 0.1433], ["In", "4i", 0.1296, 0, 0.564], ["Ge", "4i", 0.384, 0, 0.9789]], "relaxed_in": "r²SCAN", "before_relaxation": {"source": "a calculated one from the Alexandria database", "space_group": "C2/m", "cell": {"a": 12.391, "b": 3.941, "c": 4.849, "beta": 106.83}, "sites": [["Co", "2a", 0, 0, 0], ["Co", "4i", 0.2215, 0, 0.1435], ["In", "4i", 0.1295, 0, 0.564], ["Ge", "4i", 0.3848, 0, 0.976]]}}, "values": {"formation_energy_eV_per_atom": 0.076, "energy_above_hull_meV_per_atom": 140, "cohesive_energy_eV_per_atom": 3.74, "band_gap_eV": 0.0, "states_at_fermi_level_per_eV_per_atom": 0.42, "unenhanced_sommerfeld_coefficient_mJ_per_K2_per_mol_of_atoms": 1.0, "density_g_per_cm3": 8.22, "volume_Å3_per_atom": 15.91, "magnetic_order": "antiferromagnetic", "kind_of_order_is_decided_in_this_method": true, "net_moment_μB_per_formula_unit": 0.0, "dimensions_of_bonding": 3, "is_polar": false, "nearest_neighbours_Å": {"Co–Ge": 2.33, "Co–In": 2.59}, "neighbours": {"Co1": "4 Ge at 2.41 Å, 2 Co at 2.60 Å and 4 In (2 at 2.73 and 2 at 2.98 Å)", "Co2": "3 Ge (2 at 2.33 and 1 at 2.36 Å), 4 In (1 at 2.59, 1 at 2.70 and 2 at 2.78 Å) and 3 Co (1 at 2.60 and 2 at 2.62 Å)", "In": "6 Co at 2.59 to 2.98 Å, 5 Ge (2 at 2.99, 1 at 3.19 and 2 at 3.24 Å) and 1 In at 3.07 Å", "Ge": "5 Co (2 at 2.33, 1 at 2.36 and 2 at 2.41 Å), 1 Ge at 2.80 Å and 5 In (2 at 2.99, 1 at 3.19 and 2 at 3.24 Å)"}, "lowest_mixture_of_other_formulas": [{"formula": "CoGe", "space_group": "Pnma", "share_of_atoms": 0.571, "formation_energy_eV_per_atom": -0.104, "structure_is_by_analogy": true}, {"formula": "CoIn3", "space_group": "P4_2/mnm", "share_of_atoms": 0.381, "formation_energy_eV_per_atom": -0.011, "structure_is_from": "the Materials Project"}, {"formula": "Co", "share_of_atoms": 0.048}], "energy_above_that_mixture_meV_per_atom": 140}, "notes_on_the_results": {"notes": ["The formation energy is relative to ferromagnetic fcc Co (lower in r²SCAN than its usual form), tetragonal In and diamond Ge."]}, "run_times": {"relaxation_and_ground_state": ["The learned potential PET-OMat, first guess at the structure, which DFT may not use (7 atoms): 11 s on 4 vCPUs (AMD EPYC).", "r²SCAN single point, 3 runs (7 atoms): from 12 s (420 k-points, light settings) to 24 s (100 k-points, spin-polarised) on 4 vCPUs (Intel Xeon), summing to 54 s.", "r²SCAN single point, 33 runs (spin-polarised): from 6 s (7 atoms, 480 k-points, light settings) to 70 s (28 atoms, 120 k-points, light settings) on 16 vCPUs, summing to 11 min.", "r²SCAN relaxation, 3 runs (spin-polarised): from 18 s (7 atoms, 360 k-points, 8 steps) to 32 s (14 atoms, 180 k-points, 7 steps) on 16 vCPUs (AMD EPYC), summing to 69 s.", "r²SCAN single point with band energies (14 atoms, 480 k-points, bands at 544 k-points, spin-polarised): 2.1 min on 16 vCPUs (Intel Xeon).", "Together these used 3.8 vCPU-hours."]}}